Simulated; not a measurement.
{"formula": "Ag14AuSn", "space_group": "Amm2", "property": "relaxed structure and formation energy", "method": {"name": "r²SCAN", "program": "dft", "known_error": "On alloys and other crystals with few anions or none in our tests, it missed measured formation enthalpies by 0.05 eV per atom and volumes by 1.5% on average. Its competing phases and elements may have used any of our builds. Put on one zero, their energies agreed within 0.13 meV per atom in nine of ten, but about one magnetic run in fifty ended in another state."}, "notes": ["A learned potential took the relaxation's first steps, and DFT finished it. No distortion of lower symmetry was looked for, except any that an order of spins or orbitals brings, so the crystal may be unstable against one.", "The values with spin–orbit coupling rest on a further run, with no atom moved. All the others leave it out.", "The hull is built from a list of measured and predicted phases of these elements, in the same method. Most of those were relaxed by a learned potential and then loosely by DFT, which in a few left the potential's cell as it was.", "In our tests the cohesive energies of 22 transition metals missed by 0.4 eV per atom on average, and a compound carries its elements' errors in proportion.", "The states at the Fermi level are averaged over about 0.1 eV.", "A label such as Ag1 counts that element's sites, in the structure's order.", "The formation energy is relative to fcc Ag, fcc Au and grey Sn.", "Our list of phases has no other structure of this formula, so none was compared.", "r²SCAN puts grey tin, the reference for Sn, about 0.1 eV per atom too far below white tin, the metal (against the real difference in Mehl et al., arXiv:2010.07168). So a metal's formation energy can be about 0.1 eV too high for each Sn atom, as our fit to measured intermetallics also finds, with a wide scatter. That changes its energy above the hull only where elemental Sn is a competing phase."], "structure": {"cell": {"a": 9.588, "b": 5.84, "c": 10.095}, "sites": [["Ag", "2a", 0, 0, -0.0004], ["Ag", "2a", 0, 0, 0.5], ["Ag", "4c", 0.2452, 0, 0.1652], ["Ag", "4c", 0.248, 0, 0.6666], ["Ag", "4d", 0, 0.2502, 0.2495], ["Ag", "4e", 0.5, 0.2495, 0.0817], ["Ag", "8f", 0.2454, 0.2486, 0.9173], ["Au", "2b", 0.5, 0, 0.8323], ["Sn", "2b", 0.5, 0, 0.3308]], "relaxed_in": "r²SCAN", "before_relaxation": {"source": "a calculated one from the Alexandria database", "space_group": "Amm2", "cell": {"a": 9.763, "b": 5.858, "c": 10.239}, "sites": [["Ag", "2a", 0, 0, 0], ["Ag", "2a", 0, 0, 0.5001], ["Ag", "4c", 0.2446, 0, 0.1649], ["Ag", "4c", 0.2472, 0, 0.6661], ["Ag", "4d", 0, 0.2496, 0.25], ["Ag", "4e", 0.5, 0.2495, 0.0791], ["Ag", "8f", 0.2447, 0.249, 0.9165], ["Au", "2b", 0.5, 0, 0.8299], ["Sn", "2b", 0.5, 0, 0.3281]]}}, "values": {"formation_energy_eV_per_atom": -0.004, "energy_above_hull_meV_per_atom": 13, "cohesive_energy_eV_per_atom": 2.93, "band_gap_eV": 0.0, "states_at_fermi_level_per_eV_per_atom": 0.31, "unenhanced_sommerfeld_coefficient_mJ_per_K2_per_mol_of_atoms": 0.73, "density_g_per_cm3": 10.73, "volume_Å3_per_atom": 17.66, "magnetic_order": "none", "formation_energy_with_spin_orbit_eV_per_atom": -0.003, "band_gap_with_spin_orbit_eV": 0.0, "states_at_fermi_level_with_spin_orbit_per_eV_per_atom": 0.31, "dimensions_of_bonding": 3, "is_polar": true, "nearest_neighbours_Å": {"Ag–Ag": 2.88, "Ag–Au": 2.91, "Ag–Sn": 2.91}, "neighbours": {"Ag1, Ag2 and Ag5": "12 Ag at 2.88 to 2.92 Å [anticuboctahedron]", "Ag3": "11 Ag at 2.88 to 2.97 Å and 1 Sn at 2.96 Å [cuboctahedron]", "Ag4": "11 Ag (5 at 2.91, 4 at 2.92 and 2 at 2.95 Å) and 1 Au at 2.94 Å [cuboctahedron]", "Ag6": "2 Sn at 2.91 and 2.92 Å, 2 Au at 2.91 and 2.92 Å and 8 Ag at 2.91 to 2.97 Å [anticuboctahedron]", "Ag7": "10 Ag at 2.89 to 2.95 Å, 1 Au at 2.97 Å and 1 Sn at 2.98 Å [cuboctahedron]", "Au": "10 Ag at 2.91 to 2.97 Å and 2 Sn at 2.92 Å [anticuboctahedron]", "Sn": "10 Ag at 2.91 to 2.98 Å and 2 Au at 2.92 Å [anticuboctahedron]"}, "lowest_mixture_of_other_formulas": [{"formula": "Ag", "share_of_atoms": 0.708}, {"formula": "Ag8Au", "space_group": "I4/mmm", "share_of_atoms": 0.188, "formation_energy_eV_per_atom": -0.03, "structure_is_from": "Alexandria"}, {"formula": "Au2Sn3", "space_group": "Pnma", "share_of_atoms": 0.104, "formation_energy_eV_per_atom": -0.115, "structure_is_from": "our own calculations"}], "energy_above_that_mixture_meV_per_atom": 13}, "notes_on_the_results": {"notes": ["The relaxed crystal is itself among the listed phases, one from Alexandria.", "No lower state came from starting with parallel spins."]}, "run_times": {"relaxation_and_ground_state": ["The learned potential PET-MAD, first guess at the structure, which DFT may not use (16 atoms): 14 s on 4 vCPUs (AMD EPYC).", "r²SCAN single point, 2 runs (16 atoms): 19 s (32 k-points, spin-polarised) and 24 s (120 k-points, light settings) on 4 vCPUs (AMD EPYC).", "r²SCAN single point, 3 runs (16 atoms): from 17 s (120 k-points, spin-polarised, light settings) to 35 s (864 k-points) on 16 vCPUs (AMD EPYC), summing to 78 s.", "r²SCAN relaxation, 2 runs (16 atoms): 30 s (128 k-points, 5 steps) and 62 s (864 k-points, 4 steps) on 16 vCPUs (AMD EPYC).", "r²SCAN single point with band energies (16 atoms, 180 k-points, bands at 178 k-points): 43 s on 16 vCPUs (AMD EPYC).", "r²SCAN single point with density of states (16 atoms, 75 k-points, 600-point k-mesh for the density of states): 39 s on 16 vCPUs (Intel Xeon).", "r²SCAN+SOC single point with density of states (16 atoms, 75 k-points, 600-point k-mesh for the density of states): 70 s on 16 vCPUs (AMD EPYC).", "Together these used 90 vCPU-minutes."]}}